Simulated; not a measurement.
{"formula": "SnP3O9", "space_group": "P312", "property": "lattice thermal conductivity", "of": {"temperature_K": 300}, "method": {"name": "harmonic phonons by finite displacements in r²SCAN", "program": "Our DFT code for the forces and phonopy 4.13 for the interpolation, with our own scripts for the force constants and sums", "known_error": "In our tests of r²SCAN, 11 of 136 crystals with a measured structure had an imaginary mode, and in 7 crystals whose lowest mode was at 20i to 73i cm⁻¹, VASP's lay within 9 cm⁻¹ of it."}, "notes": ["The values leave out spin–orbit coupling.", "The remaining notes are on the crystal's structure and ground state.", "The gap in r²SCAN is typically 20 to 30% too narrow, by our tests."], "caution": "Some of these results are doubtful; see the notes after them.", "structure": {"cell": {"a": 6.854, "c": 10.44}, "sites": [["Sn", "1a", 0, 0, 0], ["Sn", "1b", 0, 0, 0.5], ["P", "6l", 0.1238, 0.3957, 0.2786], ["O", "6l", 0.0542, 0.3056, 0.1485], ["O", "6l", 0.102, 0.4881, 0.6963], ["O", "6l", 0.2443, 0.0014, 0.39]], "relaxed_in": "r²SCAN", "starting_structure": "a calculated one from the Materials Project"}, "values": {"conductivity_W_per_m_K": null}, "ground_state": {"method": "r²SCAN", "program": "our DFT code", "energy_above_hull_meV_per_atom": 34, "magnetic_order": "none"}, "notes_on_the_results": {"notes": ["No conductivity was calculated, since the Boltzmann equation needs every phonon to be real.", "There are imaginary modes at 3 of the 4 wavevectors that were calculated. The lowest calculated mode is 33i cm⁻¹ at A. It has 73% of its kinetic energy on O and 22% on P. O moves furthest. So the crystal would distort at 0 K, unless zero-point motion prevents it. Heat can make such a structure stable, which harmonic phonons can't show.", "The remaining notes are on the crystal's structure and ground state.", "Learned potentials relaxed some other structures of this formula and put them higher, and DFT didn't calculate them, so one may still be lower."]}, "run_times": {"this_property": ["Our DFT code, r²SCAN single point, 29 runs (26 atoms, 24 k-points): 19 to 33 s each on 4 vCPUs (AMD EPYC), summing to 13 min.", "Our DFT code, r²SCAN single point, 92 runs (52 atoms, 12 k-points): 11 to 24 s each on 16 vCPUs (AMD EPYC), summing to 25 min.", "Our DFT code, r²SCAN DFPT permittivity and Born charges with their ground state (26 atoms, 24 k-points, further k-points of its own for the field's response): 18 s on 16 vCPUs (AMD EPYC).", "phonopy, phonon spectrum and thermal properties from given force constants (26 atoms): 9 s on 4 vCPUs (AMD EPYC).", "phonopy, phonon density of states from given force constants (26 atoms): 3 s on 4 vCPUs (AMD EPYC).", "Together these used 7.7 vCPU-hours."]}}